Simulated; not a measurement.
{"formula": "MgZn7Se8", "space_group": "F-43m", "property": "a dopant's or impurity's charge states, levels and formation energy", "of": {"defect": "interstitial Fe"}, "series": ["Guests between the atoms in MgZn7Se8 (F-43m)", "Fe between the atoms in different crystals"], "results": {"r²SCAN": {"method": {"name": "r²SCAN supercell at one k-point, searched from several starting structures in PBEsol, corrected for its size, and set against HSE06's band edges, with the energies of the states that are stable or nearly so from a larger supercell of 128 atoms", "program": "VASP 6.6.1 for the supercells and the alignment of the band edges, and our DFT code for the host's permittivities, gap in HSE06 and competing phases, with our own scripts for the search, the relaxations and the size correction", "known_error": "As it's run here, against 10 measured levels of interstitials (all in Si or Ge), this method was 0.08 eV off on average, or 7% of the gap (18% at worst), where guessing mid-gap is 27% off. Any that it didn't find in the gap (2) count as at its edge. That passed our mark. The tests of the method as it's run here weren't blind: the calculation, and our rules for which values count, were refined after results on those cases had been seen, though nothing was fitted to them. Formation energies were checked only for 8 interstitial 3d metals in Si, and were 0.43 eV (16%) from measured ones on average, and mostly too low.", "formation_energies": "They are VASP's, all raised by 0.01 eV, which is our DFT code's difference from it on single points at a charge of +1, each with its own elements. That is because VASP's PAW files here are lighter."}, "values": {"host_band_gap_in_HSE06_eV": 2.5, "stable_charges": [3, 2, 1, 0], "further_charges_may_be_stable": true, "transition_levels": [{"charges": "+3/+2", "above_valence_band_eV": 0.03, "below_conduction_band_eV": 2.47}, {"charges": "+2/+1", "above_valence_band_eV": 1.07, "below_conduction_band_eV": 1.43}, {"charges": "+1/0", "above_valence_band_eV": 2.44, "below_conduction_band_eV": 0.06}], "formation_energy_with_fermi_level_at_valence_band_top_eV": {"+3": -0.15, "+2": -0.13, "+1": 0.94, "0": 3.38}, "formation_energy_with_fermi_level_in_mid_gap_eV": 2.19, "growth_for_these_energies": {"favours_the_defect": "most", "chemical_potentials_from_elements_at_0_K_eV": {"Fe": 0.0}, "in_equilibrium_with": ["elemental Fe"]}, "unpaired_electrons": {"+3": 5, "+2": 4, "+1": 3, "0": 2}, "capture_of_a_carrier": {"charge_before": 2, "captures": "electron", "zero_phonon_line_eV": 1.42, "relaxation_energy_eV": 0.42, "mean_phonon_energy_meV": 19, "huang_rhys_factor": 22.8, "classical_barrier_to_nonradiative_capture_eV": 0.6, "emission_peak_if_radiative_eV": 1.0, "emission_width_at_300_K_eV": 0.36}}, "bader_charges": {"method": "Bader's partition of r²SCAN's density in our DFT code, on VASP's structures and spins, in units of e. They are usually much smaller than formal charges.", "by_the_cell's_charge": {"+3": {"guest": 1.04, "nearest_neighbours": [{"element": "Se", "count": 4, "mean_charge": -0.89, "in_the_perfect_crystal": -0.94}]}, "+2": {"guest": 0.88, "nearest_neighbours": [{"element": "Zn", "count": 3, "mean_charge": 0.83, "in_the_perfect_crystal": 0.84}, {"element": "Se", "count": 4, "mean_charge": -0.95, "in_the_perfect_crystal": -0.94}]}, "+1": {"guest": 0.61, "nearest_neighbours": [{"element": "Zn", "count": 1, "mean_charge": 0.73, "in_the_perfect_crystal": 0.84}, {"element": "Se", "count": 4, "mean_charge": -0.97, "in_the_perfect_crystal": -0.94}]}, "0": {"guest": 0.34, "nearest_neighbours": [{"element": "Zn", "count": 3, "mean_charge": 0.74, "in_the_perfect_crystal": 0.84}, {"element": "Se", "count": 3, "mean_charge": -0.86, "in_the_perfect_crystal": -0.84}]}}}, "second_code": {"method": "Our DFT code repeated the stable states in r²SCAN as single points on VASP's structures and spins, with its own PAW files and its own energies of the elements. It then searched each for a lower electronic state, with the spin free and the atoms held. The structures, the band edges, any change in a larger supercell and any hydrogen-like estimate are taken from the first calculation, so those aren't checked.", "levels_above_valence_band": {"(+3/+2)": {"VASP_eV": 0.03, "dft_eV": 0.02, "difference_as_percent_of_the_gap": -0.2}, "(+2/+1)": {"VASP_eV": 1.07, "dft_eV": 1.1, "difference_as_percent_of_the_gap": 1.0}, "(+1/0)": {"VASP_eV": 2.44, "dft_eV": 2.46, "difference_as_percent_of_the_gap": 0.8}}, "formation_energy_from_the_elements_in_mid_gap": {"VASP_eV": 2.18, "dft_eV": 2.19, "difference_as_percent": 0.5}, "search_by_charge": {"+3": "It found no state more than 0.05 eV lower.", "+2": "It found no state more than 0.05 eV lower.", "+1": "It found no state more than 0.05 eV lower.", "0": "It found no state more than 0.05 eV lower."}}}, "HSE06": {"method": {"name": "HSE06 supercell at one k-point, with the atoms relaxed from where r²SCAN left them after a search in PBEsol, and corrected for its size, with r²SCAN's changes of energy in a larger supercell of 128 atoms", "program": "Our DFT code, after the semilocal runs in VASP 6.6.1, with our own scripts for the search, the relaxations and the size correction", "known_error": "As it's run here, against 9 measured levels of interstitials (all in Si or Ge), this method was 0.13 eV off on average, or 12% of the gap (28% at worst), where guessing mid-gap is 26% off. Any that it didn't find in the gap (2) count as at its edge. That missed our pass mark, since it lacked over a fifth of the levels. It gave no value for 1 more. The tests of the method as it's run here weren't blind: the calculation, and our rules for which values count, were refined after results on those cases had been seen, though nothing was fitted to them."}, "values": {"host_band_gap_eV": 2.5, "stable_charges": [2, 1, 0], "further_charges_may_be_stable": true, "transition_levels": [{"charges": "+2/+1", "above_valence_band_eV": 1.29, "below_conduction_band_eV": 1.21}, {"charges": "+1/0", "above_valence_band_eV": null, "below_conduction_band_eV": null}], "capture_of_a_carrier": {"charge_before": 1, "captures": "hole", "zero_phonon_line_eV": 1.29, "relaxation_energy_eV": 0.64, "mean_phonon_energy_meV": 21, "huang_rhys_factor": 29.8, "classical_barrier_to_nonradiative_capture_eV": 0.17, "emission_peak_if_radiative_eV": 0.65, "emission_width_at_300_K_eV": 0.44}}}, "DD-RSH-CAM": {"method": {"name": "DD-RSH-CAM supercell at one k-point, with the atoms relaxed from where r²SCAN left them after a search in PBEsol, and corrected for its size, with r²SCAN's changes of energy in a larger supercell of 128 atoms", "program": "Our DFT code, after the semilocal runs in VASP 6.6.1, with our own scripts for the search, the relaxations and the size correction", "known_error": "As it's run here, against 9 measured levels of interstitials (all in Si or Ge), this method was 0.23 eV off on average, or 20% of the gap (54% at worst), and mostly too high, where guessing mid-gap is 26% off. Any that it didn't find in the gap (2) count as at its edge. That missed our pass mark, since it lacked over a fifth of the levels. It gave no value for 1 more. The tests of the method as it's run here weren't blind: the calculation, and our rules for which values count, were refined after results on those cases had been seen, though nothing was fitted to them."}, "values": {"host_band_gap_eV": 3.2, "stable_charges": [2, 1, 0], "further_charges_may_be_stable": true, "transition_levels": [{"charges": "+2/+1", "above_valence_band_eV": 2.41, "below_conduction_band_eV": 0.79}, {"charges": "+1/0", "above_valence_band_eV": null, "below_conduction_band_eV": null}], "capture_of_a_carrier": {"charge_before": 1, "captures": "hole", "zero_phonon_line_eV": 2.41, "relaxation_energy_eV": 0.71, "mean_phonon_energy_meV": 22, "huang_rhys_factor": 31.5, "classical_barrier_to_nonradiative_capture_eV": 1.03, "emission_peak_if_radiative_eV": 1.71, "emission_width_at_300_K_eV": 0.46}}}}, "agreement": "The functionals r²SCAN, HSE06 and DD-RSH-CAM agree that this defect can turn positive (a donor level), but not on its charges: in r²SCAN it is stable at a charge of +3, +2, +1 and 0; in HSE06 and DD-RSH-CAM at +2, +1 and 0. A level counts here however deep it is, and needn't dope the crystal. Further charges may be stable in each. The one level that can be compared is (+2/+1): r²SCAN, HSE06 and DD-RSH-CAM put it 43%, 52% and 75% of the way up their gaps, and differ by 32% of the gap. Levels that aren't settled in HSE06 and DD-RSH-CAM are left out of this comparison, and may differ more. These results aren't independent: the hybrids start from r²SCAN's structures and spins, or from each other's, and try no other charge, and r²SCAN takes HSE06's band edges.", "formation_energy_from_the_elements_in_mid_gap": {"about": "The guest comes from its element at 0 K, and any atom that it replaces returns to its own, so no compound limits their chemical potentials. The Fermi level is in the middle of HSE06's gap, and each method has its own lowest charge there. The elements have r²SCAN's structures and magnetic orders in each method, but for weak moments and moves worth under 0.05 eV, and any change that r²SCAN found in a larger supercell is added in each. Unless it's noted otherwise, the r²SCAN and rev-vdW-DF2 values are VASP's, shifted by our DFT code's difference from it on single points in r²SCAN. The HSE06 value comes from the same code and supercells as its levels, with no dispersion forces. The rev-vdW-DF2 value comes from single points in VASP on r²SCAN's structures and spins, at each charge within 0.5 eV of the lowest in r²SCAN. HSE06's and rev-vdW-DF2's formation energies haven't been checked against measurements. The charge in mid-gap is +1 in r²SCAN, +2 in HSE06, +1 in rev-vdW-DF2. HSE06's value rests on elemental Fe, and a hybrid is poorly suited to a magnetic metal.", "r²SCAN": {"program": "VASP, shifted towards our DFT code", "charge": 1, "energy_eV": 2.19}, "HSE06": {"program": "our DFT code", "charge": 2, "energy_eV": 1.56, "by_charge_with_fermi_level_at_valence_band_top_eV": {"+2": -0.94, "+1": 0.35}}, "rev-vdW-DF2": {"program": "VASP, shifted towards our DFT code", "charge": 1, "energy_eV": 2.54}, "agreement": {"on_the_sign": "they agree", "spread_eV": 0.98, "spread_as_percent_of_the_mean_size": 47}}, "explaining_quantities": {"about": "These are for the first supercell, and the charges that came out stable, except those whose energy is only an estimate. Each functional relaxes from the last one's structure, and stops once it's predicted to gain under 8 meV more (16 in r²SCAN, after its first step), so distances may be a few hundredths of an Å off its own minimum, or still the last one's. One k-point can split bonds that should be equal, by as much as 6% for a soft centre in a narrow gap, and so a splitting of that size doesn't show a real distortion. A guest's move off its site may be false too. Orbitals are Kohn–Sham ones at the supercell's one k-point, which misses the band edges, and count from that functional's own valence-band top with no correction for the cell's charge, so they aren't transition levels. The nearest atoms needn't all be bonded.", "host_band_edges_on_r²SCAN's_structure_with_the_mean_potentials_aligned": {"r²SCAN": {"valence_band_top_eV": 0.0, "conduction_band_bottom_eV": 1.95}, "HSE06": {"valence_band_top_eV": -0.34, "conduction_band_bottom_eV": 2.16}}, "host_static_permittivity_in_r²SCAN_principal_values": [9.2, 9.2, 9.2], "r²SCAN": {"moments_and_shares": "within VASP's atomic spheres", "by_charge": {"+3": {"nearest_atoms_Å": {"Se": [2.41, 2.42, 2.42, 2.42], "Zn": [3.02]}, "largest_move_of_a_host_atom_Å": 0.33, "the_cell's_moment_μB": 5, "moment_on_the_guest_μB": 3.58, "highest_filled_orbital": {"eV": -0.22, "percent_on_the_guest": 1}, "lowest_empty_orbital": {"eV": 0.65, "percent_on_the_guest": 82}}, "+2": {"nearest_atoms_Å": {"Se": [2.44, 2.45, 2.52, 2.53], "Zn": [2.91, 2.97, 2.97, 2.99, 2.99], "Mg": [3.03]}, "largest_move_of_a_host_atom_Å": 0.27, "the_cell's_moment_μB": 4, "moment_on_the_guest_μB": 3.32, "highest_filled_orbital": {"eV": 0.4, "percent_on_the_guest": 82}, "lowest_empty_orbital": {"eV": 1.25, "percent_on_the_guest": 81}}, "+1": {"nearest_atoms_Å": {"Se": [2.39, 2.39, 2.75, 2.76], "Zn": [2.47, 2.96, 2.98]}, "largest_move_of_a_host_atom_Å": 0.23, "the_cell's_moment_μB": 3, "moment_on_the_guest_μB": 2.84, "highest_filled_orbital": {"eV": 1.12, "percent_on_the_guest": 80}, "lowest_empty_orbital": {"eV": 2.67, "percent_on_the_guest": 5}}, "0": {"nearest_atoms_Å": {"Se": [2.39, 2.45, 2.49], "Zn": [2.47, 2.48, 2.58]}, "largest_move_of_a_host_atom_Å": 0.19, "the_cell's_moment_μB": 2, "moment_on_the_guest_μB": 2.33, "highest_filled_orbital": {"eV": 1.88, "percent_on_the_guest": 77}, "lowest_empty_orbital": {"eV": 2.73, "percent_on_the_guest": 4}}}}, "HSE06": {"moments_and_shares": "Hirshfeld's and Voronoi's, in our DFT code", "by_charge": {"+2": {"nearest_atoms_Å": {"Se": [2.44, 2.44, 2.51, 2.52], "Zn": [2.93, 2.99, 2.99, 3.0, 3.0]}, "largest_move_of_a_host_atom_Å": 0.25, "the_cell's_moment_μB": 4, "moment_on_the_guest_μB": 3.47, "highest_filled_orbital": {"eV": -0.21, "percent_on_the_guest": 1}, "lowest_empty_orbital": {"eV": 2.49, "percent_on_the_guest": 67}}, "+1": {"nearest_atoms_Å": {"Se": [2.38, 2.38, 2.74, 2.75], "Zn": [2.49]}, "largest_move_of_a_host_atom_Å": 0.21, "the_cell's_moment_μB": 3, "moment_on_the_guest_μB": 2.86, "highest_filled_orbital": {"eV": 0.94, "percent_on_the_guest": 56}, "lowest_empty_orbital": {"eV": 3.25, "percent_on_the_guest": 4}}}}, "DD-RSH-CAM": {"moments_and_shares": "Hirshfeld's and Voronoi's, in our DFT code", "by_charge": {"+2": {"nearest_atoms_Å": {"Se": [2.47, 2.47, 2.51, 2.52], "Zn": [2.96, 3.02, 3.02, 3.02, 3.02], "Mg": [3.06]}, "largest_move_of_a_host_atom_Å": 0.22, "the_cell's_moment_μB": 4, "moment_on_the_guest_μB": 3.69, "highest_filled_orbital": {"eV": -0.23, "percent_on_the_guest": 0}, "lowest_empty_orbital": {"eV": 3.83, "percent_on_the_guest": 6}}, "+1": {"nearest_atoms_Å": {"Se": [2.4, 2.4, 2.73, 2.74], "Zn": [2.49, 3.0]}, "largest_move_of_a_host_atom_Å": 0.22, "the_cell's_moment_μB": 3, "moment_on_the_guest_μB": 3.08, "highest_filled_orbital": {"eV": 1.51, "percent_on_the_guest": 53}, "lowest_empty_orbital": {"eV": 3.92, "percent_on_the_guest": 4}}}}}, "structure": {"host": {"relaxed_in": "r²SCAN", "relaxed_by": "our DFT code", "cell": {"a": 11.404}, "sites": [["Mg", "4a", 0, 0, 0], ["Zn", "4b", 0.5, 0.5, 0.5], ["Zn", "24g", 0.0001, 0.25, 0.25], ["Se", "16e", 0.128, 0.128, 0.128], ["Se", "16e", 0.6251, 0.6251, 0.6251]], "starting_structure": "an ordered model of a disordered alloy, made by putting other elements into a structure from the Materials Project or the Crystallography Open Database and relaxing it with the learned potential PET-OMat"}, "defect_in_r²SCAN": {"supercell_vectors_Å": [[0.0, 11.404, 0.0], [-11.404, 0.0, 0.0], [0.0, 0.0, 11.404]], "the_16_nearest_atoms_from_the_guest_by_charge_Å": {"+3": [["Se", -1.41, 1.4, 1.37], ["Se", 1.4, -1.4, 1.39], ["Se", -1.41, -1.4, -1.39], ["Se", 1.41, 1.41, -1.38], ["Zn", -0.01, 0.0, 3.02], ["Zn", 3.02, -0.03, -0.02], ["Zn", -0.03, 3.03, -0.03], ["Zn", 0.01, -3.03, -0.03], ["Zn", -3.04, 0.02, -0.04], ["Mg", 0.0, 0.01, -3.09], ["Se", 4.24, 1.48, 1.37], ["Se", 1.47, 4.25, 1.37], ["Se", -1.49, -4.25, 1.38], ["Se", -4.25, -1.48, 1.37], ["Se", 1.44, 1.46, 4.26], ["Se", -1.46, -1.44, 4.27]], "+2": [["Se", -1.44, 1.44, 1.35], ["Se", 1.45, -1.44, 1.35], ["Se", -1.44, -1.45, -1.48], ["Se", 1.46, 1.45, -1.47], ["Zn", 0.0, 0.0, 2.91], ["Zn", -2.97, -0.02, -0.09], ["Zn", 0.01, 2.97, -0.08], ["Zn", -0.01, -2.98, -0.09], ["Zn", 2.99, 0.01, -0.08], ["Mg", 0.01, 0.0, -3.03], ["Se", -4.24, -1.47, 1.33], ["Se", -1.44, -1.43, 4.22], ["Se", 1.44, 1.45, 4.22], ["Se", -1.47, -4.25, 1.34], ["Se", 1.48, 4.25, 1.33], ["Se", 4.26, 1.48, 1.34]], "+1": [["Se", -1.58, 1.55, 0.89], ["Se", 1.55, -1.59, 0.89], ["Zn", -0.02, -0.02, 2.47], ["Se", 1.42, 1.43, -1.87], ["Se", -1.44, -1.44, -1.87], ["Zn", 2.92, -0.04, -0.52], ["Zn", -0.04, 2.93, -0.52], ["Zn", -2.96, 0.0, -0.52], ["Zn", 0.0, -2.97, -0.52], ["Mg", -0.01, -0.01, -3.41], ["Se", 1.41, 1.42, 3.79], ["Se", -1.46, -1.44, 3.8], ["Se", 4.23, 1.44, 0.89], ["Se", 1.44, 4.24, 0.89], ["Se", -4.26, -1.47, 0.89], ["Se", -1.48, -4.26, 0.9]], "0": [["Se", -0.96, 0.92, 1.99], ["Se", 2.03, 0.88, -1.05], ["Zn", 0.4, 2.42, 0.34], ["Zn", -2.42, -0.43, 0.29], ["Se", -0.92, -2.07, -1.05], ["Zn", 0.43, -0.47, -2.5], ["Se", 1.93, -1.96, 1.83], ["Zn", 0.51, -0.54, 3.29], ["Zn", 3.39, -0.56, 0.41], ["Zn", 0.52, -3.43, 0.41], ["Mg", -2.34, 2.32, -2.45], ["Se", -0.95, 3.88, -1.04], ["Se", -3.91, 0.91, -1.07], ["Se", -0.93, 0.89, -3.98], ["Se", 1.85, 3.79, 1.76], ["Se", -3.81, -1.88, 1.73]]}}}, "notes": {"on all the methods": ["Charges from +4 to 0 were calculated, in a supercell of 64 atoms whose images lie 11.4 Å apart. There, at one mean-value k-point, away from Γ, VASP relaxed 162 defect structures with PBEsol, and then, with r²SCAN, the best at each charge that the defect held. A relaxation stops, often at its first step in the second functional, once it is predicted to gain under 4 meV more in the first or 8 meV in the second (16 after its first step), and that gain is counted. One that runs out of steps may have up to 50 meV left. The size correction (after Kumagai and Oba) uses a static permittivity of 9.2. Of the structures in PBEsol, 96 began from random places, at charges of +3, +2, +1 and 0. An earlier best structure at each such charge was also relaxed further in PBEsol, towards a tolerance of 0.2 meV. Where PBEsol left other forms near the best there, the lowest few were relaxed in r²SCAN too. Last, eight in PBEsol began from the best structure of a nearby charge. That stage, with its finds carried to nearby charges, lowered the first supercell's own state by 0.06 eV at 0. Since the first supercell's size can decide between close structures, seven more of them, at charges of +3, +2, +1 and 0, were relaxed in r²SCAN in a larger one too. No clearly lower state came of that.", "Only its likeliest places and some random ones were calculated, so a lower one may have been missed.", "A guest that takes a host atom's site, and leaves that atom between the others, can count as this defect too, but the search often misses such forms. The values aren't compared with those of the two as separate defects, which may cost less.", "Only the nearest neighbours are listed, so longer bonds may be left out.", "Every value leaves out spin–orbit coupling, which in r²SCAN narrows the host's gap by 0.12 eV (6%).", "The host was relaxed with its symmetry kept. On a coarser k-mesh that both codes took, VASP's gap with the supercell's PAW files differs from our DFT code's in HSE06 by −0.019 eV (−0.7%), and in DD-RSH-CAM by −0.023 eV (−0.7%).", "DD-RSH-CAM's share of exact exchange comes from the electronic permittivity in r²SCAN, and wasn't made self-consistent. Fitted to the screening in the random-phase approximation on r²SCAN's bands, its inverse range is 1.22 Å⁻¹.", "The search can still miss a lower structure. In 91 settled defects of a random sample, twelve further random starting structures at each charge that they held lowered the least energy at some Fermi level by over 0.1 eV in 11, in r²SCAN's first supercell. The median of those falls was 0.4 eV (17% of the gap), and the largest 1.9 eV. Counting unstable charges too, 27 of 424 states fell by over 0.1 eV. This record's search had one more round than was tested there, and how often that still misses a structure wasn't measured.", "At a charge of 0, the search's last stage replaced its earlier state, for a gain of under 0.5 eV. That earlier state could still be the lower in a larger supercell or a hybrid.", "To scale any error here, 0.1 eV is 4% of this crystal's gap in HSE06. The tests and other runs of ours that the methods' notes cite mostly used earlier builds of the programs."], "on r²SCAN": ["Aligned by the mean electrostatic potential, HSE06's valence-band top lies 0.34 eV below r²SCAN's, and its conduction-band bottom 0.20 eV above r²SCAN's, whose gap is 1.95 eV with the supercell's settings. Unless it is said below, a deep level stays put while those edges move, so its depth changes by that edge's shift.", "With r²SCAN, VASP also relaxed the states that are stable or nearly so in a larger supercell, of 128 atoms whose images lie 16.1 Å apart, and corrected them likewise. That changed their energies by +0.11 eV at +3, +0.07 eV at +2, +0.03 eV at +1 and +0.09 eV at 0. The results include those changes, while the structures and the relaxation that follows a capture are the first cell's. Any other charge takes the change of the nearest one that was repeated. Counting from the valence-band top, the first cell alone gave (+3/+2) at 0.06 eV; (+2/+1) at 1.11 eV; (+1/0) at 2.38 eV.", "At a charge of +2, with four unpaired electrons and 90% of the atoms' spin on one Fe, it has 4 Se at 2.44 to 2.53 Å and 3 Zn at 2.91 to 2.97 Å. At a charge of +1, with three unpaired electrons and 96% of the atoms' spin on one Fe, it has 4 Se at 2.39 to 2.76 Å and 1 Zn at 2.47 Å. At a charge of +3, with five unpaired electrons and 80% of the atoms' spin on one Fe, it has 4 Se at 2.42 Å. At a charge of 0, with two unpaired electrons and 91% of the atoms' spin on one Fe, it has 3 Se at 2.39 to 2.49 Å and 3 Zn at 2.47 to 2.58 Å.", "At a charge of +2 the defect can capture an electron from the conduction-band bottom, which frees 1.42 eV. The atoms then move, by 4.6 amu^½ Å in mass-weighted distance, and give 0.42 eV to phonons, so the emission peaks at 1.00 eV. Of that relaxation, 0.08 eV is the correction for the cell's size, mostly for the ions' polarisation beyond it. The motion and its forces are only those within the cell. By the forces that set off that motion, the phonons' mean energy is 19 meV, and so the Huang–Rhys factor is 23. That makes the band 0.21 eV wide at half its height in the cold, and 0.36 eV at 300 K. The two states' parabolas cross 0.60 eV up, which is the classical barrier to capture without light. Any error in HSE06's gap passes into these energies. Stiff modes rule the phonons' mean energy, so the Huang–Rhys factor is a lower bound. This isn't the light of a transition within Fe's own d or f shells, which wasn't calculated. In our tests of an earlier version of this method in GaN, emission peaks were 0.15 to 0.9 eV too low, or 4 to 26% of its gap.", "Where Fe has a partly filled d or f shell, its levels are less sure, since r²SCAN misplaces such a shell. No run was made at a negative charge, since the search stops where PBEsol shows no level of the defect's own for more electrons, so such a state isn't ruled out. That near the valence-band top, and at so high a charge, (+3/+2) may not lie in the gap at all, given the error of the correction for the cell's size.", "No formation energy is given at a charge of +4, where the spin that lay lowest in PBEsol had some of its charge in a band, so that the one that was kept may be an excited state.", "With the Fermi level less than 0.06 eV above the valence-band top its energy is below zero, so it would form until it had pushed the Fermi level back.", "The size correction reaches 1.7 eV in the first supercell, so the energy at a charge of +3 is less sure. The level (+3/+2) lies inside r²SCAN's own valence band, and would leave the gap if it moved with that edge to HSE06's. HSE06 often makes so wide a gap too narrow, by a few tenths of an eV or, in the widest, by over 2 eV, so levels may lie further from one edge or both than is given, and one just inside the true gap may be missed. The edges' error also passes into the formation energies of charged states, and of those with a shallow or localised carrier.", "The chemical potentials rest on energies at 0 K in r²SCAN, by our DFT code, of the elements, the host and any competing phases, each relaxed within its symmetry and searched for lower magnetic states in small cells. Those phases were picked from lists of known and predicted crystals by earlier calculations and learned potentials' estimates, so one may have been missed. Unmeasured cells that seem to be only the host with a little of the guest weren't counted."], "on HSE06": ["Our DFT code then relaxed the perfect cell and six of the defect's structures in HSE06, on the same lattice. The perfect cell's atoms hardly moved. The valence-band top and the gap of 2.50 eV are HSE06's by our DFT code for the crystal's own cell, whose atoms were relaxed likewise, but on a k-mesh and with its symmetry kept. That hardly changed the gap.", "At each structure's end our DFT code searched for a lower electronic state, with the net spin free. The atoms were held in that search, so it can miss a state that is lower only once they have moved. At a charge of +4 it found a state 1.24 eV lower, with a net moment of 4.0 μB, which isn't counted, since a carrier is in a band or a wide orbital there, which gains too much by exchange with itself in so small a cell.", "With r²SCAN, VASP also relaxed the states that are stable or nearly so in a larger supercell, of 128 atoms whose images lie 16.1 Å apart, and corrected them likewise. That changed their energies by +0.11 eV at +3, +0.07 eV at +2, +0.03 eV at +1 and +0.09 eV at 0. HSE06 wasn't run in that cell, and its energies at those charges are given the same changes. Any other charge takes the change of the nearest one that was repeated.", "As the Fermi level rises through the gap, the defect's charge goes from +2 to +1, then 0. (+2/+1) lies 1.29 eV above the valence-band top and 1.21 eV below the conduction-band bottom. (+1/0) isn't settled: at a charge of 0, a further electron may well be held like the one before it, but this method can't show by how much. It isn't known whether the defect can turn negative.", "Counting from the valence-band top, the study from r²SCAN's energies, in the same gap, has (+3/+2) at 0.02 eV; (+2/+1) at 1.07 eV; (+1/0) at 2.44 eV.", "At a charge of +2, with four unpaired electrons and 87% of the atoms' spin on one Fe, it has 4 Se at 2.44 to 2.52 Å and 1 Zn at 2.93 Å. At a charge of +1, with three unpaired electrons and 94% of the atoms' spin on one Fe, it has 4 Se at 2.38 to 2.75 Å and 1 Zn at 2.49 Å.", "The defect's own relaxation in HSE06 gained 0.07 eV at +4, 0.01 eV at +3, 0.01 eV at +2, 0.01 eV at +1 and 0.03 eV at 0.", "At a charge of +1 the defect can capture a hole from the valence-band top, which frees 1.29 eV. The atoms then move, by 4.5 amu^½ Å in mass-weighted distance, and give 0.64 eV to phonons, so the emission peaks at 0.65 eV. Of that relaxation, 0.12 eV is the correction for the cell's size, mostly for the ions' polarisation beyond it. The motion and its forces are only those within the cell. By the forces that set off that motion, the phonons' mean energy is 21 meV, and so the Huang–Rhys factor is 30. That makes the band 0.27 eV wide at half its height in the cold, and 0.44 eV at 300 K. The two states' parabolas cross 0.17 eV up, which is the classical barrier to capture without light. Any error in HSE06's gap passes into these energies. Stiff modes rule the phonons' mean energy, so the Huang–Rhys factor is a lower bound. This isn't the light of a transition within Fe's own d or f shells, which wasn't calculated. This hybrid's light, as it's calculated here, wasn't checked against measurement.", "Where Fe has a partly filled d or f shell, its levels are less sure, since its starting structures and spins come from semilocal functionals, and a hybrid too can misplace such a shell.", "These further numbers aren't settled. By HSE06's own states, at +4, +3, +2, +1 and 0, (+1/0) lies 0.43 eV inside the conduction band.", "HSE06 often makes so wide a gap too narrow, by a few tenths of an eV or, in the widest, by over 2 eV, so levels may lie further from one edge or both than is given, and one just inside the true gap may be missed."], "on DD-RSH-CAM": ["Our DFT code then relaxed the perfect cell and six of the defect's structures in DD-RSH-CAM, on the same lattice. The perfect cell's atoms moved by up to 0.01 Å, which gained 0.02 eV, and the defect's structures were given the same moves beforehand. The valence-band top and the gap of 3.20 eV are DD-RSH-CAM's by our DFT code for the crystal's own cell, whose atoms were relaxed likewise, but on a k-mesh and with its symmetry kept. That hardly changed the gap. DD-RSH-CAM's share of exact exchange falls from 100% at short range to 16% at long range, which is the inverse of the crystal's electronic permittivity, and is half way between at 0.4 Å.", "At each structure's end our DFT code searched for a lower electronic state, with the net spin free. The atoms were held in that search, so it can miss a state that is lower only once they have moved. For the states that count it found none more than 0.03 eV lower.", "With r²SCAN, VASP also relaxed the states that are stable or nearly so in a larger supercell, of 128 atoms whose images lie 16.1 Å apart, and corrected them likewise. That changed their energies by +0.11 eV at +3, +0.07 eV at +2, +0.03 eV at +1 and +0.09 eV at 0. DD-RSH-CAM wasn't run in that cell, and its energies at those charges are given the same changes. Any other charge takes the change of the nearest one that was repeated.", "As the Fermi level rises through the gap, the defect's charge goes from +2 to +1, then 0. (+2/+1) lies 2.41 eV above the valence-band top and 0.79 eV below the conduction-band bottom. (+1/0) isn't settled: at a charge of 0, a further electron may well be held like the one before it, but this method can't show by how much. It isn't known whether the defect can turn negative.", "Counting from the valence-band top, the study from r²SCAN's energies, in HSE06's gap of 2.5 eV, has (+3/+2) at 0.02 eV; (+2/+1) at 1.07 eV; (+1/0) at 2.44 eV. That puts (+3/+2) 2.47 eV, (+2/+1) 1.42 eV and (+1/0) 0.05 eV below HSE06's conduction-band bottom.", "At a charge of +2, with four unpaired electrons and 92% of the atoms' spin on one Fe, it has 4 Se at 2.47 to 2.52 Å and 1 Zn at 2.96 Å. At a charge of +1, with three unpaired electrons and 95% of the atoms' spin on one Fe, it has 4 Se at 2.40 to 2.74 Å and 1 Zn at 2.49 Å.", "In DD-RSH-CAM some of the charge is in a band at a charge of +4, so that state is left out.", "The defect's own relaxation in DD-RSH-CAM gained 0.02 eV at +3, 0.04 eV at +2, 0.02 eV at +1 and 0.12 eV at 0.", "At a charge of +1 the defect can capture a hole from the valence-band top, which frees 2.41 eV. The atoms then move, by 4.6 amu^½ Å in mass-weighted distance, and give 0.71 eV to phonons, so the emission peaks at 1.71 eV. Of that relaxation, 0.12 eV is the correction for the cell's size, mostly for the ions' polarisation beyond it. The motion and its forces are only those within the cell. By the forces that set off that motion, the phonons' mean energy is 22 meV, and so the Huang–Rhys factor is 31. That makes the band 0.30 eV wide at half its height in the cold, and 0.46 eV at 300 K. The two states' parabolas cross 1.0 eV up, which is the classical barrier to capture without light. Any error in DD-RSH-CAM's gap passes into these energies. Stiff modes rule the phonons' mean energy, so the Huang–Rhys factor is a lower bound. This isn't the light of a transition within Fe's own d or f shells, which wasn't calculated. This hybrid's light, as it's calculated here, wasn't checked against measurement.", "Where Fe has a partly filled d or f shell, its levels are less sure, since its starting structures and spins come from semilocal functionals, and a hybrid too can misplace such a shell.", "These further numbers aren't settled. By DD-RSH-CAM's own states, at +4, +3, +2, +1 and 0, (+1/0) lies 0.35 eV inside the conduction band."]}, "run_times": ["HSE06 single point, with a search for lower states, in our DFT code, 2 runs (64 to 65 atoms): 665 to 936 s each on 8 vCPUs (Intel Xeon).", "HSE06 relaxation, with a search for lower states, in our DFT code, 7 runs (64 to 65 atoms): 282 to 5,246 s each on 8 vCPUs (Intel Xeon).", "HSE06 band edges of the host in our DFT code, 2 runs (16 atoms): 51 to 56 s each on 16 vCPUs (AMD EPYC, Intel Xeon).", "HSE06 relaxation of the host's own cell in our DFT code (16 atoms): 105 s on 8 vCPUs (Intel Xeon).", "DD-RSH-CAM single point, with a search for lower states, in our DFT code, 2 runs (64 to 65 atoms): 967 to 1,740 s each on 8 vCPUs (Intel Xeon).", "DD-RSH-CAM relaxation, with a search for lower states, in our DFT code, 7 runs (64 to 65 atoms): 1,434 to 13,529 s each on 8 vCPUs (Intel Xeon).", "DD-RSH-CAM band edges of the host in our DFT code, 2 runs (16 atoms): 73 to 107 s each on 16 vCPUs (AMD EPYC).", "DD-RSH-CAM relaxation of the host's own cell in our DFT code (16 atoms): 224 s on 8 vCPUs (Intel Xeon).", "HSE06 single point of a reference in our DFT code (1 atoms): 43 s on 8 vCPUs (AMD EPYC).", "r²SCAN single point, with a search for lower states, in our DFT code, 5 runs (64 to 65 atoms): 166 to 248 s each on 8 vCPUs (AMD EPYC, Intel Xeon).", "r²SCAN single point of a reference in our DFT code (1 atoms): 4 s on 8 vCPUs (AMD EPYC)."]}